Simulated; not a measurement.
{"formula": "Cs2RuO2F4", "space_group": "C2/m", "property": "Bader charges", "method": {"name": "r²SCAN, with Bader's analysis of the density", "program": "our DFT code", "known_error": "In our tests on over 100 crystals, our DFT code's and VASP's mean charges of an element differed by 0.01 e in the median, and by about 0.3 e at most, in perchlorates, where our DFT code's match a calculation with all the electrons."}, "notes": ["A Bader charge is not an oxidation state: in a salt it's usually smaller, and in an alloy it also counts how the atoms share the space.", "Our own script averages the atoms' charges, and gives any maximum of the density on a bond between two like atoms of a non-metal or metalloid to those atoms.", "The remaining notes are on the crystal's structure and ground state.", "The gap in r²SCAN is typically 20 to 30% too narrow, by our tests."], "structure": {"cell": {"a": 10.627, "b": 6.347, "c": 4.978, "beta": 90.18}, "sites": [["Cs", "4i", 0.3381, 0, 0.7037], ["Ru", "2a", 0, 0, 0], ["O", "4i", 0.1251, 0, 0.2184], ["F", "8j", 0.0829, 0.2263, 0.7923]], "relaxed_in": "r²SCAN", "starting_structure": "a calculated one from the Alexandria database"}, "values": {"mean_charges_e": {"Cs": 0.94, "Ru": 2.39, "O": -0.73, "F": -0.7}, "mean_basin_volumes_Å3": {"Cs": 33.0, "Ru": 9.4, "O": 16.0, "F": 15.1}}, "ground_state": {"method": "r²SCAN", "program": "our DFT code", "energy_above_hull_meV_per_atom": 0, "magnetic_order": "none"}, "run_times": {"this_property": ["Our DFT code, r²SCAN single point with Bader charges (9 atoms, 240 k-points): 22 s on 4 vCPUs (Intel Xeon)."]}}